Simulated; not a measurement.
{"formula": "Ba4AuGa", "space_group": "P4/mmm", "property": "surface energy and work function", "of": {"face": "(0 0 1)", "terminations": ["Ba, with Au at 1.86 Å beneath it as cut", "Ba, with Ga at 1.92 Å beneath it as cut"]}, "method": {"name": "r²SCAN+rVV10 on a slab", "program": "dft", "known_error": "In our r²SCAN tests on four faces of Fe and Ni, work functions were 0.25 to 1.0 eV too low, and Fe's mean surface energy matched measurement; other magnets' are untested."}, "notes": ["The slab was started in the crystal's magnetic order, and no other was tried at the face.", "The surface stress is rough: in our test on one face of a metal, it went from 0.8 to 1.9 N/m with the mesh and the thickness.", "Layers, chains or molecules can stay where the learned potential left them, with forces under the limit, so the outer atoms' moves are unsure.", "The cut breaks no bond between nearest neighbours.", "The slab's two sides differ, so its energy and stress are their means, and any pair of numbers is in the order of the terminations.", "The slab is bare and stoichiometric. A learned potential (PET-OMat) chose its cut and starting positions, from which r²SCAN+rVV10 relaxed it, with its middle held. A reconstruction may have been missed, and no other thickness was tried.", "The values leave out spin–orbit coupling.", "The remaining notes are on the crystal's structure and ground state.", "r²SCAN+rVV10 can give a metal moments that are too large, or that the real one lacks, and can choose the wrong order."], "caution": "Some of these results are doubtful; see the notes after them.", "values": {"mean_surface_energy_J_per_m2": 0.35, "cleavage_energy_meV_per_A2": 43.4, "work_function_eV": [2.89, 2.44], "mean_tensile_surface_stress_averaged_over_directions_N_per_m": 0.1, "outer_atoms_move_out_from_slab_middle_A": [{"Ba": -0.02}, {"Ba": -0.07}]}, "structure": {"cell": {"a": 4.055, "c": 15.345}, "sites": [["Ba", "2g", 0, 0, 0.375], ["Ba", "2h", 0.5, 0.5, 0.1213], ["Au", "1a", 0, 0, 0], ["Ga", "1d", 0.5, 0.5, 0.5]], "relaxed_in": "r²SCAN+rVV10", "starting_structure": "a calculated one from the Alexandria database", "slab": {"atoms": 6, "thickness_A": 15.3, "surface_cell": {"a": 4.06, "b": 4.06, "gamma": 90.0}}}, "ground_state": {"method": "r²SCAN+rVV10", "program": "dft", "energy_above_hull_meV_per_atom": 15, "magnetic_order": "ferromagnetic"}, "notes_on_the_results": {"notes": ["Those differ slightly, which adds to the error of any difference between the runs, and can by itself fail a check."]}, "run_times": {"this_property": ["The learned potential PET-OMat, first guess at the structure, which DFT may not use (6 atoms): 9 s on 4 vCPUs (AMD EPYC).", "The learned potential PET-OMat, screening and relaxations of candidate slabs, 3 runs (at most 96 atoms): from 40 s (1 face) to 2.5 min (14 faces) on 16 vCPUs (Intel Xeon), summing to 4.0 min.", "r²SCAN+rVV10 relaxation in a fixed cell, 7 runs (spin-polarised, cell with vacuum): from 8 s (6 atoms, 81 k-points, 4 steps) to 52 min (36 atoms, 18 k-points, 28 steps) on 16 vCPUs, summing to 2.0 h.", "r²SCAN+rVV10 single point, 10 runs: from 12 s (6 atoms, 980 k-points, spin-polarised) to 16 min (36 atoms, 28 k-points, spin-polarised, cell with vacuum) on 16 vCPUs, summing to 37 min.", "r²SCAN+rVV10 single point, 2 runs (36 atoms, 28 k-points, spin-polarised, cell with vacuum): 38 to 52 min each on 32 vCPUs (Intel Xeon).", "Together these used 90 vCPU-hours.", "These runs were for 5 cuts of its faces together."]}}